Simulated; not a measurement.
{"formula": "MgGeO3", "space_group": "Cmcm", "property": "point defect", "of": {"defect": "Cl on O's site", "site": ["O", "8f", 0, 0.3691, 0.5599]}, "method": {"name": "r²SCAN supercell at one k-point, searched from several starting structures in PBEsol, corrected for its size, and set against HSE06's band edges", "program": "VASP 6.6.1, with our DFT code for the band edges and the permittivity, and pydefect 0.10.1 for the correction", "known_error": "Twenty donors' levels were 0.15 eV from measured ones on average, but the seven deeper than 0.1 eV were 0.4 off and the worst 1.4; formation energies were 0.5 eV off for Schottky and Frenkel pairs, nearly all in halides, and a like calculation of neutral oxygen vacancies was 0.8 eV off."}, "notes": ["Charges from +1 to −1 were calculated, in a supercell of 120 atoms whose images lie 10.9 Å apart. There, at one mean-value k-point, away from Γ, VASP relaxed twelve defect structures with PBEsol, and then, with r²SCAN, the best at each charge that the defect held. A relaxation stops, often at its first step in the second functional, once it is predicted to gain under 4 meV more in the first or 8 meV in the second, and that gain is counted. One that runs out of steps may have up to 50 meV left. The size correction (after Kumagai and Oba) uses a static permittivity of 11 to 36 by axis. Of two sites it is on the one that is lowest at a charge of +1, by 0.89 eV in PBEsol. Its other charges were started only there, and on another site its levels may differ.", "The remaining notes are on the crystal's structure and ground state.", "The gap in r²SCAN is typically 20 to 30% too narrow, by our tests."], "caution": "Some of these results are doubtful; see the notes after them.", "structure": {"cell": {"a": 2.809, "b": 9.342, "c": 6.931}, "sites": [["Mg", "4c", 0, 0.26, 0.25], ["Ge", "4a", 0, 0, 0], ["O", "4c", 0, 0.9169, 0.25], ["O", "8f", 0, 0.3691, 0.5599]], "relaxed_in": "r²SCAN", "starting_structure": "a calculated one from the Materials Project"}, "values": {"host_band_gap_eV": 4.73, "stable_charges": [1, 0], "further_charges_may_be_stable": true, "transition_levels": [{"charges": "+1/0", "above_valence_band_eV": null, "below_conduction_band_eV": null}], "formation_energy_with_fermi_level_at_valence_band_top_eV": {"+1": -0.32, "0": null, "-1": 9.14}, "formation_energy_with_fermi_level_in_mid_gap_eV": 2.04, "growth_for_these_energies": {"favours_the_defect": "most", "chemical_potentials_from_elements_at_0_K_eV": {"Cl": -1.48, "O": -2.73}, "in_equilibrium_with": ["the phases into which the crystal would decompose, in its place", "elemental Ge", "solid Mg₂GeO₄ from the Materials Project", "solid MgCl₂ from the Materials Project"]}, "unpaired_electrons": {"+1": 0, "0": 1}}, "ground_state": {"method": "r²SCAN", "program": "our DFT code", "energy_above_hull_meV_per_atom": 140, "magnetic_order": "none"}, "notes_on_the_results": {"notes": ["Aligned by the mean electrostatic potential, HSE06's valence-band top lies 0.85 eV below r²SCAN's, and its conduction-band bottom 0.23 eV above r²SCAN's, whose gap is 3.65 eV with the supercell's settings. Unless it is said below, a deep level stays put while those edges move, so its depth changes by that edge's shift.", "It isn't known whether the defect can turn negative.", "At a charge of +1, it has 2 Ge at 2.31 Å, 3 Mg at 2.43 to 2.59 Å and 6 O at 2.60 to 2.74 Å, where O had 2 Ge at 1.91 Å, 3 Mg at 2.27 to 2.38 Å and 5 O at 2.61 to 2.76 Å, and lies 0.3 Å off the site. At a charge of 0 the defect has the localised electron. 38% of its orbital is on one Ge, with 37% in all on four O and 6% on one Cl nearby. The Ge's 5 bonds to O, of 1.83 to 1.91 Å, lengthen by between 0.03 and 0.34 Å, and its bond to Cl, of 2.31 Å, lengthens by 0.09 Å.", "At a charge of −1 it or the atoms near it can rearrange, but the best such structure that was found misses being stable by 0.37 eV where it comes nearest: it has 2 Ge at 2.31 to 2.47 Å, 3 Mg at 2.39 to 2.63 Å and 5 O at 2.63 to 2.78 Å, where O had 2 Ge at 1.91 Å, 3 Mg at 2.27 to 2.38 Å and 5 O at 2.61 to 2.98 Å.", "These energies put the crystal 132 meV per atom above its competing phases of other formulas, so it is taken as level with them, which narrows the chemical potentials' range or fixes them.", "The following capture's numbers are only for information, and aren't settled, since the energy of one of its two charges isn't. At a charge of 0 the defect can capture a hole from the valence-band top, which frees 4.36 eV. The atoms then move, by 2.2 amu^½ Å in mass-weighted distance, and give 1.58 eV to phonons, so the emission peaks at 2.77 eV. Of that relaxation, 0.39 eV is the correction for the cell's size, mostly for the ions' polarisation beyond it. The motion and its forces are only those within the cell. By the forces that set off that motion, the phonons' mean energy is 65 meV, and so the Huang–Rhys factor is 24. That makes the band 0.76 eV wide at half its height in the cold, and 0.82 eV at 300 K. The two states' parabolas cross 1.2 eV up, which is the classical barrier to capture without light. Any error in HSE06's gap passes into these energies.", "At a charge of −1 the extra electrons spread widely from each of the search's usual starting structures that settled in PBEsol, whose conduction band lies too low. So four distorted starting structures were relaxed again at a k-point where that band lies 0.80 eV higher. The lowest structure that kept those electrons localised was relaxed in r²SCAN at the usual k-point, and kept them there too.", "At a charge of 0 the electron is loosely trapped. In our tests such ones came out up to 1.1 eV deeper than in HSE06, so that charge's energy and levels aren't settled.", "These numbers aren't settled, and are only for information. With the Fermi level at the valence-band top, the formation energy came out at 4.03 eV at a charge of 0. A localised carrier's energy is from an orbital of the distorted cell without it, and moves with its band edge from r²SCAN to HSE06. Counted from the valence-band top, the runs put the level (+1/0) at 4.36 eV.", "Cl₂ and O₂ are taken as no richer than at 1000 K and 1 bar, and all else is at 0 K. With the Fermi level less than 0.32 eV above the valence-band top its energy is below zero, so it would form until it had pushed the Fermi level back. No growth is in equilibrium with so unstable a crystal. Its own atoms' chemical potentials are on average 0.13 eV higher than those that are used, and one element's may be many times that, which would shift the formation energies, but not the levels.", "Only the nearest neighbours are listed, so longer bonds may be left out. HSE06 often makes so wide a gap too narrow, by a few tenths of an eV or, in the widest, by over 2 eV, so levels may lie further from one edge or both than is given, and one just inside the true gap may be missed. The edges' error also passes into the formation energies of charged states, and of those with a shallow or localised carrier.", "The remaining notes are on the crystal's structure and ground state.", "The crystal lies 140 meV per atom above another structure of this formula, a measured one (COD 9000963) in space group C2/c."]}, "run_times": {"this_property": ["Our DFT code, r²SCAN single point (10 atoms, 120 k-points): 8 s on 4 vCPUs (AMD EPYC).", "Our DFT code, HSE06 single point with band energies (10 atoms, 81 k-points, bands at 4 k-points): 24 s on 16 vCPUs (AMD EPYC).", "Our DFT code, r²SCAN single point with band energies (10 atoms, 300 k-points, bands at 4 k-points): 18 s on 4 vCPUs (AMD EPYC).", "Our DFT code, r²SCAN DFPT Γ-point phonons, permittivity and Born charges with their ground state (10 atoms, 120 k-points, further k-points of its own for the field's response): 12 s on 16 vCPUs (AMD EPYC).", "pydefect, finite-size charge corrections, 15 runs: 2 to 4 s each on 4 vCPUs (AMD EPYC), summing to 39 s.", "Its runs, timed or not, include those on the perfect crystal, and any on an element, but not those behind its hull of competing phases."]}}